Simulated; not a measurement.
{"formula": "SrGe2", "space_group": "Pnma", "property": "relaxed structure and formation energy", "method": {"name": "r²SCAN", "program": "dft", "known_error": "On alloys and other crystals with few anions or none in our tests, it missed measured formation enthalpies by 0.05 eV per atom and volumes by 1.5% on average. Its competing phases and elements may have used one too. Put on one zero, their energies agreed within 0.13 meV per atom in nine of ten, but about one magnetic run in fifty ended in another state."}, "notes": ["A learned potential took the relaxation's first steps, and DFT finished it. No distortion of lower symmetry was looked for, except any that an order of spins or orbitals brings, so the crystal may be unstable against one.", "The hull is built from a list of measured and predicted phases of these elements, in the same method. Most of those were relaxed by a learned potential and then loosely by DFT, which in a few left the potential's cell as it was.", "A label such as Sr1 counts that element's sites, in the structure's order.", "The formation energy is relative to fcc Sr (ferromagnetic in r²SCAN, unlike the real metal; the moments lower it by about 8 meV per atom) and diamond Ge.", "A real form can lie above another if it is made at high pressure or temperature. DFT can also misrank two forms, as r²SCAN puts rutile above anatase, and hcp Co above bcc."], "caution": "Some of these results are doubtful; see the notes after them.", "values": {"formation_energy_eV_per_atom": -0.556, "energy_above_hull_meV_per_atom": 16, "cohesive_energy_eV_per_atom": 3.74, "band_gap_eV": 0.63, "gap_is_direct": false, "least_direct_gap_eV": 0.86, "density_g_per_cm3": 4.76, "volume_Å3_per_atom": 27.11, "magnetic_order": "none", "dimensions_of_bonding": 3, "is_polar": false, "nearest_neighbours_Å": {"Ge–Ge": 2.53, "Sr–Ge": 3.24}, "neighbours": {"Sr1": "9 Ge at 3.24 to 3.53 Å", "Sr2": "11 Ge at 3.36 to 3.65 Å", "Ge1": "3 Ge (2 at 2.53 and 1 at 2.58 Å) and 5 Sr at 3.24 to 3.45 Å", "Ge2": "3 Ge (2 at 2.55 and 1 at 2.58 Å) and 5 Sr at 3.28 to 3.65 Å", "Ge3": "3 Ge (1 at 2.53, 1 at 2.54 and 1 at 2.55 Å) and 5 Sr at 3.25 to 3.44 Å"}, "lowest_mixture_of_other_formulas": [{"formula": "Sr3Ge5", "space_group": "P-62m", "share_of_atoms": 0.889, "formation_energy_eV_per_atom": -0.592, "structure_is_by_analogy": true}, {"formula": "Ge", "share_of_atoms": 0.111}], "energy_above_that_mixture_meV_per_atom": -30}, "measured": ["Measured on SrGe2 (P-3m1): volume 25.11 Å³/atom (diffraction)."], "structure": {"cell": {"a": 8.783, "b": 6.586, "c": 11.247}, "sites": [["Sr", "4c", 0.0139, 0.25, 0.1964], ["Sr", "4c", 0.3489, 0.25, 0.9063], ["Ge", "4c", 0.199, 0.25, 0.4538], ["Ge", "4c", 0.436, 0.25, 0.5892], ["Ge", "8d", 0.1966, 0.0573, 0.6485]], "relaxed_in": "r²SCAN", "before_relaxation": {"source": "a calculated one from the Materials Project", "space_group": "Pnma", "cell": {"a": 8.779, "b": 6.591, "c": 11.244}, "sites": [["Sr", "4c", 0.0148, 0.25, 0.1958], ["Sr", "4c", 0.3481, 0.25, 0.9066], ["Ge", "4c", 0.1993, 0.25, 0.4539], ["Ge", "4c", 0.4357, 0.25, 0.59], ["Ge", "8d", 0.1956, 0.0576, 0.6488]]}}, "notes_on_the_results": {"notes": ["With a gap as narrow as this crystal's, r²SCAN can put the wrong valley lowest, as it does in Ge.", "The crystal lies 16 meV per atom above another structure of this formula, a measured one (COD 7221212) in space group P-3m1. That structure has a formation energy of −0.572 eV per atom and 25.3 Å³ per atom, and is listed with 3 atoms in its primitive cell. On its own mesh of k-points, that structure's gap is zero in r²SCAN.", "The relaxed crystal is itself among the listed phases, one from the Materials Project, and the Materials Project or the COD lists a sample in its space group.", "No moments survive from a start with parallel spins.", "The band gap is indirect, from a point near k = (0, 0.33, 0) to the zone-boundary point k = (0, 0.5, 0.5). The least direct gap lies at a point near k = (0, 0.46, 0). Here k is in the reciprocal axes of the conventional cell.", "At its size, the gap in r²SCAN is typically 20 to 40% too narrow, by our tests, and can be under half the real one."]}, "run_times": {"relaxation_and_ground_state": ["r²SCAN single point (24 atoms, 18 k-points, spin-polarised): 45 s on 4 vCPUs (AMD EPYC).", "r²SCAN single point (24 atoms, 72 k-points): 18 s on 16 vCPUs (AMD EPYC).", "r²SCAN relaxation (24 atoms, 36 k-points, 5 steps): 19 s on 16 vCPUs (AMD EPYC).", "r²SCAN single point with band energies, 4 runs (24 atoms, 54 k-points): from 13 s (bands at 8 k-points) to 37 s (bands at 44 k-points) on 16 vCPUs (AMD EPYC), summing to 99 s.", "Together these used 39 vCPU-minutes."]}}